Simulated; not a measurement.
{"formula": "LaVFe11", "space_group": "Imm2", "property": "Bader charges", "method": {"name": "r²SCAN, with Bader's analysis of the density", "program": "our DFT code", "known_error": "In our tests on over 100 crystals, our DFT code's and VASP's mean charges of an element differed by 0.01 e in the median, and by about 0.3 e at most, in perchlorates, where our DFT code's match a calculation with all the electrons."}, "notes": ["Sites are numbered by element in the order of the structure's list, and are given only where an element's atoms differ by 0.05 e or more.", "A Bader charge is not an oxidation state: in a salt it's usually smaller, and in an alloy it also counts how the atoms share the space.", "Our own script averages the atoms' charges, and gives any maximum of the density on a bond between two like atoms of a non-metal or metalloid to those atoms.", "Electrons between the atoms, as in an electride, count as an atom's unless the density has a maximum there.", "The remaining notes are on the crystal's structure and ground state.", "r²SCAN puts the magnetic metals Cr, Fe and Co too low in energy beside many of their compounds, so one that has been made can seem unstable, most of all where that element is among its competing phases.", "r²SCAN can give a metal moments that are too large, or that the real one lacks, and can choose the wrong order."], "values": {"mean_charges_e": {"La": 1.37, "V": 0.84, "Fe": -0.2}, "charges_of_unlike_sites_e": {"Fe1": -0.05, "Fe2": -0.18, "Fe3": -0.34, "Fe4": -0.21, "Fe5": 0.02, "Fe6": -0.31}, "mean_basin_volumes_Å3": {"La": 19.6, "V": 11.3, "Fe": 13.5}}, "structure": {"cell": {"a": 4.787, "b": 8.645, "c": 8.661}, "sites": [["La", "2a", 0, 0, 0], ["V", "2a", 0, 0, 0.3704], ["Fe", "2a", 0, 0, 0.6431], ["Fe", "2b", 0, 0.5, 0.2654], ["Fe", "2b", 0, 0.5, 0.7432], ["Fe", "4d", 0, 0.2746, 0.5071], ["Fe", "4d", 0, 0.3583, 0.0071], ["Fe", "8e", 0.2483, 0.2486, 0.7546]], "relaxed_in": "r²SCAN", "starting_structure": "a guess, made by putting other elements into another crystal's structure, and relaxing or resizing it with learned potentials"}, "ground_state": {"method": "r²SCAN", "program": "our DFT code", "energy_above_hull_meV_per_atom": 83, "magnetic_order": "ferrimagnetic"}, "run_times": {"this_property": ["Our DFT code, r²SCAN single point with Bader charges (13 atoms, 540 k-points, spin-polarised): 96 s on 16 vCPUs (AMD EPYC)."]}}